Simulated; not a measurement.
{"formula": "FePt6Al", "space_group": "P4/mmm", "property": "magnetic moments under pressure", "method": {"name": "r²SCAN, from cells of slightly less and more volume with the shape and atoms relaxed, at 0 K", "program": "dft", "known_error": "In our tests of r²SCAN on three strongly magnetic metals, the net moment's fall with pressure was within 12% of the measured one in two of them, but three times too small in YFe₂, and in 29 crystals whose d ln m/d ln V was 1 or more, another meta-GGA found no magnetic order in half, and typically differed by a factor of two in the rest."}, "notes": ["The values leave out spin–orbit coupling.", "The remaining notes are on the crystal's structure and ground state.", "r²SCAN puts the magnetic metals Cr, Fe and Co too low in energy beside many of their compounds, so one that has been made can seem unstable, most of all where that element is among its competing phases.", "r²SCAN can give a metal moments that are too large, or that the real one lacks, and can choose the wrong order."], "structure": {"cell": {"a": 3.885, "c": 7.785}, "sites": [["Fe", "1a", 0, 0, 0], ["Pt", "1c", 0.5, 0.5, 0], ["Pt", "1d", 0.5, 0.5, 0.5], ["Pt", "4i", 0, 0.5, 0.2498], ["Al", "1b", 0, 0, 0.5]], "relaxed_in": "r²SCAN", "starting_structure": "a calculated one from the Alexandria database"}, "values": {"log_moment_slope_with_log_volume": 0.27, "hydrostatic_bulk_modulus_GPa": 249}, "ground_state": {"method": "r²SCAN", "program": "dft", "energy_above_hull_meV_per_atom": 8, "magnetic_order": "antiferromagnetic"}, "notes_on_the_results": {"notes": ["With 2% less and more volume (steps of 0.02 in ln V), and the shape and atoms relaxed, in the same magnetic order, the pressure changes by +5.23 and −4.72 GPa, which is a bulk modulus of 249 GPa. Each 1% of volume changes a by 0.34% and c by 0.33%.", "The integral of the spin density's size, which is 0.52 μB per atom, changes by −0.55% when squeezed and by +0.52% when stretched, so d ln m/d ln V is 0.27."]}, "run_times": {"this_property": ["r²SCAN relaxation in a fixed cell, 6 runs (16 atoms, 400 k-points, spin-polarised): from 29 s (1 step) to 60 s (3 steps) on 16 vCPUs (AMD EPYC), summing to 4.3 min."]}}